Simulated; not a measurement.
{"formula": "MnCoB2", "space_group": "Amm2", "property": "optical response and colour of a metal", "method": {"name": "r²SCAN", "program": "dft", "known_error": "In our tests on 21 metals, its reflectance near 633 nm missed the measured one by 4 percentage points in the median, but by 19 to 28 in copper, TiN and AuAl₂, and in an earlier test by 38 in VN."}, "notes": ["The spectrum is that of independent particles, without local fields or spin–orbit coupling. The free electrons' damping isn't calculated, but taken as 0.1 eV. The transitions between bands are smeared by 0.1 eV, and their lifetimes, which would smooth peaks and dips, are left out.", "A reflectance is a flat surface's at normal incidence, and the colour is that of its mirror reflection in daylight. They and ε are means over polarisations. The film is free-standing and has that mean ε, and the sunlight is AM1.5G. The sphere is far smaller than the wavelength, and a value for a range is a mean over photon energy.", "These are the figures of the magnetic order that is given, and can change much with that order. The plasma energy and colour can be far off if the moments are false.", "The lowest plasmon is taken as the first energy at which ε₁ rises through zero with an ε₂ under 2, or under 5 if that zero is sharp. The strongest peak of energy loss can lie far higher. Over 8 eV ε₁ often grazes zero, so the plasmon can be many eV wide, and another zero could have counted. Its energy hasn't been tested against measurement.", "The remaining notes are on the crystal's structure and ground state.", "r²SCAN puts the magnetic metals Cr, Fe and Co too low in energy beside many of their compounds, so one that has been made can seem unstable, most of all where that element is among its competing phases.", "r²SCAN can give a metal moments that are too large, or that the real one lacks, and can choose the wrong order."], "structure": {"cell": {"a": 2.89, "b": 3.05, "c": 7.488}, "sites": [["Mn", "2a", 0, 0, 0], ["Co", "2b", 0.5, 0, 0.2896], ["B", "2a", 0, 0, 0.7131], ["B", "2b", 0.5, 0, 0.5789]], "relaxed_in": "r²SCAN", "starting_structure": "a calculated one from the Alexandria database"}, "values": {"unscreened_plasma_energy_of_free_electrons_eV": 4.75, "least_unscreened_plasma_energy_over_polarisations_eV": 4.12, "polarisation_of_plasmon_and_onset": "along a", "lowest_plasmon_eV": 8.91, "interband_onset_eV": null, "reflectance_percent": {"450 nm": 48, "550 nm": 51, "633 nm": 53, "650 nm": 53}, "permittivity_at_633_nm": {"ε1": 2.2, "ε2": 21}, "interband_ε2": {"0.5 eV": 27, "0.75 eV": 32, "1 eV": 26, "1.25 eV": 22, "1.5 eV": 20, "2 eV": 20, "3 eV": 12, "5 eV": 9.4}, "colour_CIELAB": {"L*": 77, "a*": 0, "b*": 3, "C*": 3}, "sunlight_absorbed_by_an_opaque_piece_percent": 45, "daylight_through_a_10_nm_film_percent": 23, "width_of_hyperbolic_range_eV": 0.0, "absorption_of_a_small_sphere_in_water_um2_per_um3": {"400 to 700 nm": 15, "700 to 1350 nm": 5.9}, "mean_interband_ε2_from_800_to_2500_nm": 26}, "ground_state": {"method": "r²SCAN", "program": "dft", "energy_above_hull_meV_per_atom": 64, "magnetic_order": "ferromagnetic"}, "notes_on_the_results": {"notes": ["The free electrons' plasma energy is 4.75 eV (5.4 along a, 4.1 along b and 4.6 along c). The plasmon is given for light polarised along a, where the crystal conducts best. That polarisation's ε₁ first rises through zero at 1.62 eV, but with an ε₂ of 15 that is too damped to count as a plasmon. The lowest zero that is sharp, or has little loss, is the plasmon at 8.91 eV.", "Up to 8 eV, the mean ε₂ of the transitions between bands has local peaks of 33 at 0.7 eV and 8.6 at 7.2 eV. For light polarised along a, the ε₂ of the transitions between bands is already over 1 at 0.3 eV, the lowest energy that is looked at, so no onset is given. A clear window, in which it stays under 1 just above the plasmon, is looked for only where the plasmon lies under 5 eV.", "At 633 nm, by axis, ε is 1.8 + 14i along a, 7.7 + 29i along b and −3.0 + 21i along c. Depending on the polarisation, it reflects 46% along a, 56% along b and 57% along c, a contrast of 11 points.", "The absorption of a small sphere of it in water has no strong, clear peak between 0.5 and 5 eV, but rises to 53 μm² per μm³ by 5 eV. The sphere's plasmon needs ε₁ near −3.5 and a small ε₂.", "From 4.73 eV to 7.08 eV, ε₁ is negative for one polarisation and positive for another, and that is the widest of several such stretches. But to count as hyperbolic it has to be larger in size than ε₂ in both, and no such range is 0.05 eV wide. Within that stretch it comes nearest at 6.09 eV, where ε is 1.1 + 5.8i along a, 0.68 + 7.1i along b and −1.4 + 7.5i along c.", "The remaining notes are on the crystal's structure and ground state.", "Another structure of this formula, one from OQMD in space group Pmn2_1, lies 21 meV per atom below the crystal."]}, "run_times": {"this_property": ["r²SCAN single point with independent-particle optics (4 atoms, 6,318 k-points, 3,159-point k-mesh for the optics, 45 bands, k·p interpolation between the k-points, spin-polarised): 49 s on 16 vCPUs (AMD EPYC)."]}}